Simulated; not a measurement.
{"formula": "Ba2Ag2USe5", "space_group": "C2/m", "property": "band gap", "method": {"name": "HSE06, without phonons or spin–orbit coupling", "program": "dft", "known_error": "We have no test on such magnets, and in our tests on four magnetic dioxides of actinides HSE06 missed the measured gap by 0.3 eV on average."}, "notes": ["Whether the gap is direct is judged in the zone of the magnetic cell, which is twice as large as the crystal's primitive cell and folds its bands.", "Spin–orbit coupling, which is left out, splits a partly filled f shell, and may change this gap markedly.", "The remaining notes are on the crystal's structure and ground state.", "A partly filled 5f shell has several states in r²SCAN, and a calculation can end in one that is up to 0.1 eV per atom above the lowest, with another gap and another ranking of the magnetic orders.", "The ground state's moments on uranium are the spins alone, without the orbital moments that spin–orbit coupling brings. The real moments on uranium, and their order, may be quite different, or they may vanish.", "r²SCAN puts the filled 5f levels of uranium too high and the empty ones too low, so the real gap may be much wider than r²SCAN's.", "r²SCAN+rVV10 can choose the wrong magnetic order, or give one to a crystal that really has none."], "structure": {"cell": {"a": 14.313, "b": 4.352, "c": 10.267, "beta": 118.58}, "sites": [["Ag", "4i", 0.4264, 0, 0.6891], ["Ba", "4i", 0.1654, 0, 0.7219], ["U", "2a", 0, 0, 0], ["Se", "2d", 0, 0.5, 0.5], ["Se", "4i", 0.1681, 0, 0.2924], ["Se", "4i", 0.3867, 0, 0.0561]], "relaxed_in": "r²SCAN+rVV10", "starting_structure": "a calculated one, made by putting other elements into a structure from the Materials Project or the Crystallography Open Database and relaxing it with the learned potential PET-OMat"}, "values": {"band_gap_eV": 1.85, "gap_type": "indirect", "least_direct_gap_eV": 2.13, "band_gap_with_spin_orbit_eV": null}, "ground_state": {"method": "r²SCAN+rVV10", "program": "dft", "energy_above_hull_meV_per_atom": 0, "band_gap_eV": 0.86, "band_gap_with_spin_orbit_eV": 0.78, "magnetic_order": "antiferromagnetic"}, "notes_on_the_results": {"notes": ["HSE06 with spin–orbit coupling isn't set up here for magnets. The change that the coupling makes in r²SCAN+rVV10 would leave a gap of 1.78 eV, but what it does to this partly filled shell there needn't hold in HSE06."]}, "run_times": {"this_property": ["HSE06 single point with band energies, 2 runs (20 atoms, 18 k-points, bands at 7 k-points, spin-polarised): 20 to 77 min each on 32 vCPUs (Intel Xeon).", "PBEsol+U single point, 2 runs (20 atoms, 8 k-points, spin-polarised): 34 s to 14 min each on 4 vCPUs (Intel Xeon).", "PBEsol+U search for the lowest filling of the orbitals (20 atoms, 8 k-points, spin-polarised, light settings): 9.7 min on 4 vCPUs (Intel Xeon).", "Together these used 53 vCPU-hours."]}}